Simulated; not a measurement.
{"formula": "LaMgCuSn2", "space_group": "I-4m2", "property": "orbital make-up of the electronic states", "method": {"name": "r²SCAN, with Löwdin's projections of the states", "program": "our DFT code", "known_error": "In our tests on 61 crystals, our DFT code and VASP agreed within 0.05 eV on a centre and 1 point on a share nine times in ten, but another choice of orbitals often changes a share by 10 to 60% of itself, and typically moves a centre by 0.1 eV, or by 0.3 for an early metal's d and 0.7 for a metal's p."}, "notes": ["Our DFT code projects the states on free atoms' orbitals, made orthogonal by Löwdin's method, and our own script averages over energy, so counts and shares are approximate.", "A shell's centre is the mean energy of the middle 80% of its filled states, over all its element's atoms, and its marks are the means around their 10% and 90% points. Its count includes its share of the bonds, so a formally empty shell has one too.", "Energies are from the Fermi level, and states are counted down to −12 eV, or −17 for La 5d, Sn 5s and Sn 5p. A shell may have gaps between its marks, so its centre is a mean and needn't be a level. Weight in a distant band can pull a mark far out, and the centre too.", "Densities of states are of both spins, and are converged to about 5%, except beside narrow peaks and in dips. Those at the Fermi level are averaged over about 0.1 eV, so beside a steep edge they take in its tail.", "The rest of the states lies in shells that aren't named, such as most elements' outer s, or in no orbital, as between the atoms. Most metals' empty p shells aren't projected on, so their neighbours' counts and shares take in part of that weight.", "The d shell of La is wide enough to take in part of the neighbours' states, so its weight in the filled states and at the Fermi level can be too high.", "The f shell of La is empty in the free atom, so its count is mixed in from other states, and its weight in the filled states and at the Fermi level depends much on the projection.", "These states are calculated without spin–orbit coupling, which would split Sn 5p."], "structure": {"cell": {"a": 4.497, "c": 11.906}, "sites": [["La", "2a", 0, 0, 0], ["Mg", "2c", 0, 0.5, 0.25], ["Cu", "2d", 0, 0.5, 0.75], ["Sn", "4e", 0, 0, 0.3813]], "relaxed_in": "r²SCAN", "starting_structure": "a calculated one from the Alexandria database"}, "values": {"filled_shells": {"La 5d": {"electrons_per_atom": 2.2, "centre_eV": -2.39, "lower_mark_eV": -7.0, "upper_mark_eV": -0.4}, "La 4f": {"electrons_per_atom": 0.2, "centre_eV": -1.5, "lower_mark_eV": -4.5, "upper_mark_eV": -0.1}, "Cu 3d": {"electrons_per_atom": 9.8, "centre_eV": -3.23, "lower_mark_eV": -3.8, "upper_mark_eV": -2.4}, "Sn 5s": {"electrons_per_atom": 1.5, "centre_eV": -8.06, "lower_mark_eV": -9.5, "upper_mark_eV": -3.8}, "Sn 5p": {"electrons_per_atom": 3.4, "centre_eV": -2.89, "lower_mark_eV": -5.4, "upper_mark_eV": -1.1}}, "states_at_the_fermi_level_per_eV_per_atom": 0.55, "mean_states_per_eV_per_atom_in_ranges_from_the_fermi_level": {"−1.5 to 0 eV": 0.31, "−0.3 to 0 eV": 0.33, "0 to 0.3 eV": 0.65, "0 to 1.5 eV": 0.8}, "shares_at_the_fermi_level_percent": {"La 5d": 40, "Sn 5p": 29, "La 4f": 7, "Sn 5s": 7, "Cu 3d": 5, "the rest": 12}, "states_at_the_fermi_level_per_eV_per_atom_of_its_element": {"La 5d": 1.1, "La 4f": 0.2, "Cu 3d": 0.14, "Sn 5s": 0.09, "Sn 5p": 0.41}}, "ground_state": {"method": "r²SCAN", "program": "our DFT code", "energy_above_hull_meV_per_atom": 83, "magnetic_order": "none"}, "notes_on_the_results": {"notes": ["Within 1.5 eV of the Fermi level the density of states, per eV and atom and averaged over about 0.1 eV, is highest (3.98) at the upper end of that range. Within 1.5 eV of the Fermi level it is lowest (0.20) at −0.40 eV."]}, "run_times": {"this_property": ["Our DFT code, r²SCAN single point with density of states (5 atoms, 9×9×9 k-mesh, 16×16×16 k-mesh for the density of states): 35 s on 16 vCPUs (Intel Xeon)."]}}